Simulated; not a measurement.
{"formula": "FeRh2Ir", "space_group": "Cmmm", "property": "magnetic ground state among collinear orders", "method": {"name": "r²SCAN", "program": "dft", "known_error": "On metals of V to Ni other than oxides and halides in our tests, it told rightly whether a magnet has a net moment or is an antiferromagnet in 82 of 96, made strong magnets' net moments 14% too large on average, and gave moments to 13 of 22 that have no magnetic order. Its competing phases and elements may have used any of our builds. Put on one zero, their energies agreed within 0.13 meV per atom in nine of ten, but about one magnetic run in fifty ended in another state."}, "notes": ["The moments are spins alone, and a site's is that within a sphere whose radius is about 0.4 of its atom's shortest bond.", "The values with spin–orbit coupling rest on a further run, with no atom moved and the spins started along c. All the others leave it out.", "r²SCAN puts the magnetic metals Cr, Fe and Co too low in energy beside many of their compounds, so one that has been made can seem unstable, most of all where that element is among its competing phases.", "Plain r²SCAN's moments in the antiferromagnetic metals that we tested were about right where the measured ones are large, but 1 to 2 μB too high where those are about 2 μB or less. Plain r²SCAN also gives moments, small or large, to many metals that have no magnetic order."], "caution": "Some of these results are doubtful; see the notes after them.", "values": {"magnetic_order": "antiferromagnetic", "kind_of_order_is_decided_in_this_method": true, "net_moment_μB_per_formula_unit": 0.0, "site_moments_μB": {"Fe": [3.33, -3.33]}, "with_spin_orbit": {"sizes_of_spin_moments_μB": {"Fe": 3.32}}, "without_it_on_the_same_k_points": {"sizes_of_spin_moments_μB": {"Fe": 3.33}}, "list_of_orders": [{"order": "spins opposed in none of the Fe–Fe pairs at 2.70 Å and 3/4 at 4.63 Å", "energy_meV_per_magnetic_atom": -64}, {"order": "the ground state's order (spins opposed in none of the Fe–Fe pairs at 2.70 Å and all at 4.63 Å)", "energy_meV_per_magnetic_atom": -61}, {"order": "spins opposed in none of the Fe–Fe pairs at 2.70 Å and half at 4.63 Å", "energy_meV_per_magnetic_atom": -48}, {"order": "spins opposed in all of the Fe–Fe pairs at 2.70 Å and none at 4.63 Å", "energy_meV_per_magnetic_atom": -11.4}, {"order": "parallel spins", "energy_meV_per_magnetic_atom": 0}]}, "structure": {"cell": {"a": 5.374, "b": 7.503, "c": 2.695}, "sites": [["Fe", "2a", 0, 0, 0], ["Rh", "4f", 0.25, 0.25, 0.5], ["Ir", "2b", 0.5, 0, 0]], "relaxed_in": "r²SCAN", "starting_structure": "a calculated one from the Alexandria database"}, "ground_state": {"method": "r²SCAN", "program": "dft", "energy_above_hull_meV_per_atom": 11}, "notes_on_the_results": {"notes": ["By their coarse meshes of k-points, the list's energies can be several meV off.", "Spins are parallel out to 2.69 Å, and opposed in all of the Fe–Fe pairs at 4.61 Å and in all at 5.34 Å. The spins form alternating (010) layers, 3.8 Å apart.", "This is the lowest state found from 12 collinear starts. The list's distances and energies, per Fe, are from rougher runs with fewer k-points, on the structure relaxed from parallel spins. With the two compared states relaxed and with the full k-points, this state lies 61 meV per Fe below parallel spins. The order that is lowest in the list ends 4.7 meV per Fe above this one. The list leaves out further states, from +0.7 up."]}}